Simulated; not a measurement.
{"formula": "Ba6PdPt2", "space_group": "P-31m", "property": "one free layer's structure and bands, and the energy to peel it off the crystal", "method": {"name": "r²SCAN+rVV10", "program": "dft", "known_error": "Layers with moments or a Hubbard U are all but untested against measurement, and in our tests of r²SCAN+rVV10 on others its exfoliation energies lay within the wide scatter of measurements for three crystals and 35% under the one measurement for a fourth, and of gapless layers only graphene has been compared, whose work function it put 0.3 eV too low."}, "notes": ["The layer's values leave out spin–orbit coupling.", "r²SCAN can give a metal moments that the real one lacks, so the layer's may be false, and so may the bands that it has with them.", "The layer was relaxed with about 14 Å of vacuum between its images, keeping its symmetry, and wasn't tested for distortions or unstable vibrations. Its cell is converged to about 0.3% by its stress, with any steps made between relaxations in fixed cells.", "The space group and the ground state are the bulk crystal's, as are the sizes of the errors in the later notes, though their warnings about the method hold for the layer too."], "caution": "Some of these results are doubtful; see the notes after them.", "structure": {"free_layer": {"layer_group_in_its_standard_setting": "p-31m", "cell": {"a": 7.914, "b": 7.914, "gamma": 120.0}, "columns": ["element", "x", "y", "height_Å"], "atoms": [["Ba", 0.0, 0.3372, -1.651], ["Ba", 0.3372, 0.0, -1.651], ["Ba", 0.6628, 0.6628, -1.651], ["Ba", 0.0, 0.6628, 1.651], ["Ba", 0.3372, 0.3372, 1.651], ["Ba", 0.6628, 0.0, 1.651], ["Pd", 0.0, 0.0, 0.0], ["Pt", 0.3333, 0.6667, 0.0], ["Pt", 0.6667, 0.3333, 0.0]], "relaxed_in": "r²SCAN+rVV10"}, "bulk_crystal": {"cell": {"a": 7.867, "c": 7.513}, "sites": [["Ba", "6k", 0.3369, 0, 0.2257], ["Pd", "1a", 0, 0, 0], ["Pt", "2c", "1/3", "2/3", 0]], "relaxed_in": "r²SCAN+rVV10", "starting_structure": "a calculated one from the Alexandria database"}}, "values": {"exfoliation_energy_meV_per_Å2": 32.9, "exfoliation_energy_meV_per_atom": 196, "exfoliation_energy_from_a_better_stacking_meV_per_Å2": 33.1, "layer_band_gap_eV": 0.0, "layer_states_at_fermi_level_per_eV_per_atom": 0.83, "layer_work_function_eV": 2.52, "layer_magnetic_order": "ferromagnetic", "layer_net_moment_μB_per_formula_unit": 0.86, "layer_thickness_between_outermost_nuclei_Å": 3.3, "layer_strain_when_freed_percent": 0.6, "layer_spacing_in_the_crystal_Å": 7.51, "shortest_contact_between_layers_Å": 4.85}, "ground_state": {"method": "r²SCAN+rVV10", "program": "dft", "energy_above_hull_meV_per_atom": 4, "magnetic_order": "none"}, "notes_on_the_results": {"notes": ["Those differ slightly, which adds to the error of any difference between the runs, and can by itself fail a check.", "By an estimate from runs of rigid layers, the crystal would gain 0.3 meV/Å² by sliding its layers to another stacking.", "Unlike the crystal, the free layer has moments, from a start with parallel spins, which alone was tried.", "The shortest contact between the crystal's layers is Ba–Ba, which may be partly a chemical bond, unlike those in the van der Waals crystals of our tests."]}, "run_times": {"this_property": ["r²SCAN+rVV10 single point, 6 runs (9 atoms, 441 k-points): 10 to 31 s each on 16 vCPUs (AMD EPYC), summing to 1.9 min.", "r²SCAN+rVV10 single point (9 atoms, 49 k-points, cell with vacuum): 45 s on 4 vCPUs (AMD EPYC).", "r²SCAN+rVV10 single point, 3 runs (9 atoms, 49 k-points, spin-polarised, cell with vacuum): 46 to 61 s each on 16 vCPUs (AMD EPYC), summing to 2.6 min.", "r²SCAN+rVV10 relaxation in a fixed cell, 3 runs (9 atoms, 49 k-points, spin-polarised, cell with vacuum, 4 steps): 96 s to 1.9 min each on 16 vCPUs (AMD EPYC), summing to 5.2 min.", "r²SCAN+rVV10 single point with band energies (9 atoms, 49 k-points, bands at 54 k-points, spin-polarised, cell with vacuum): 65 s on 16 vCPUs (AMD EPYC).", "Together these used 2.9 vCPU-hours."]}}